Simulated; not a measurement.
{"formula": "Sr2MnSi2O7", "space_group": "P-42_1m", "property": "piezoelectric response", "method": {"name": "r²SCAN+U (U = 1.7 eV on Mn), from the Berry phases and stresses of strained cells, the Born charges and the vibrations at Γ, at 0 K, with those charges from Berry phases, and with the electronic permittivity in HSE06, in its magnetic order", "program": "dft", "known_error": "In our tests of r²SCAN on three crystals like wurtzite, d₃₃ was 2 to 20% from the measured one, and a soft crystal's coefficients, or those whose electrons' and atoms' parts largely cancel, can be much further off; none of those tests was on a magnet."}, "notes": ["Perturbation theory here doesn't take r²SCAN with spin, so the electronic permittivity, on which k² and g rest in part, is HSE06's. In our tests HSE06's electronic permittivity was 5% below the measured one in MnO, and 7 to 25% below PBEsol+U's in four oxides.", "The coefficients are the independent ones of one domain, in Voigt's notation, with x along a and y in the plane of a and b. e is for a held strain, and d for a free crystal.", "The remaining notes are on the crystal's structure and ground state.", "In our tests on oxides of divalent Mn or Ni, the gap in r²SCAN with a U was mostly too narrow, by up to 1.8 eV.", "r²SCAN+U can choose the wrong magnetic order, or give one to a crystal that really has none."], "values": {"largest_longitudinal_e_C_per_m2": 0.08, "largest_longitudinal_d_pC_per_N": 0.9, "largest_shear_d_pC_per_N": 3.1, "size_of_hydrostatic_d_pC_per_N": 0.0, "largest_longitudinal_g_mV_m_per_N": 11.3, "largest_thickness_coupling_k2_percent": 0.1, "largest_shear_thickness_coupling_k2_percent": 0.3, "largest_clamped_film_e31f_C_per_m2": 0.15, "largest_harvesting_figure_GPa": 0.4, "e_C_per_m2": {"e14": -0.03, "e36": -0.15}, "d_pC_per_N": {"d14": -0.7, "d36": -3.1}, "elastic_constants_GPa": {"C11": 145, "C12": 82.7, "C13": 57.9, "C33": 138, "C44": 35.5, "C66": 47.9}}, "structure": {"cell": {"a": 8.143, "c": 5.157}, "sites": [["Sr", "4e", 0.1665, 0.6665, 0.4938], ["Mn", "2a", 0, 0, 0], ["Si", "4e", 0.3633, 0.8633, 0.0616], ["O", "2c", 0, 0.5, 0.8336], ["O", "4e", 0.3601, 0.8601, 0.7511], ["O", "8f", 0.0784, 0.196, 0.7915]], "relaxed_in": "r²SCAN+U (U = 1.7 eV on Mn)", "starting_structure": "a measured one from the Crystallography Open Database"}, "ground_state": {"method": "r²SCAN+U", "program": "dft", "energy_above_hull_meV_per_atom": 0, "magnetic_order": "antiferromagnetic"}, "notes_on_the_results": {"notes": ["The longitudinal e is largest in size along (x, y, z) = (0.58, 0.58, 0.58), at −0.08 C/m². Of that, +0.10 comes from the electrons with the atoms held, and −0.18 from the atoms' shifts, to which the vibration at 904 cm⁻¹ (56% O and 44% Si, by kinetic energy) gives −0.16.", "A plate's most nearly longitudinal thickness vibration has a coupling k² of up to 0.1%, with the plate's normal along (x, y, z) = (0.55, 0.55, 0.63). Along it, the static permittivity with the cell held is 8.6, and the stiffness against stretching is 142 GPa. A shear thickness vibration's k² is up to 0.3%, with the normal along (x, y, z) = (0.65, 0.00, 0.76). Its motion is along (x, y, z) = (0.00, 1.00, 0.00), with an e of 0.09 C/m² in size and a stiffness at zero field of 40.8 GPa. The static permittivity along that normal is 8.1.", "In a film that its substrate holds in the plane, the transverse coefficient e₃₁,f, which is the charge on its faces for a stretch in the plane, is up to 0.15 C/m² in size, with the film's normal along (x, y, z) = (0.28, 0.28, 0.92). With that normal, e₃₁,f is +0.15 C/m² for a stretch along (x, y, z) = (0.71, −0.71, 0.00), against −0.08 for one across that. Of the +0.15, −0.09 comes from the electrons with the atoms held, and +0.24 from the atoms' shifts, to which the vibration at 225 cm⁻¹ (48% Sr, 31% O and 14% Si, by kinetic energy) gives +0.28. The harvesting figure e₃₁,f²/ε is up to 0.4 GPa, with the normal along (x, y, z) = (0.20, 0.20, 0.96), where the film's relative permittivity is 7.1.", "In size, the largest longitudinal d is 0.9 pC/N, along (x, y, z) = (0.58, 0.58, 0.58). The largest voltage coefficient g of a plate with electrodes on its faces, which is d over the free crystal's permittivity, both along its normal, is 11.3 mV m/N, along (x, y, z) = (0.56, 0.56, 0.62). The largest shear coefficient of any cut is 3.1 pC/N in size, with the field along c, and the shear in the plane normal to the field. The crystal isn't polar, so an equal pressure on all sides gives no polarisation.", "For comparison, the crystal was relaxed again and calculated wholly in PBEsol, with a U of 3.9 eV on Mn. Its volume there is 0.8% smaller. That gives a largest longitudinal e of 0.06 C/m² and d of 0.7 pC/N. That relaxation, and any run in PBEsol with phonons or Berry phases, count in this record's times, but not in its values."]}, "run_times": {"this_property": ["r²SCAN+U finite-difference Γ-point phonons with their ground state (24 atoms, 24 k-points, spin-polarised): 45 min on 4 vCPUs (AMD EPYC 9R45).", "r²SCAN+U single point with Berry-phase polarisation, 21 runs (24 atoms, 45 k-points, spin-polarised): 1.7 to 6.3 min each on 4 vCPUs, summing to 78 min.", "r²SCAN+U single point with Berry-phase polarisation, 8 runs (24 atoms, 45 k-points, spin-polarised): 36 to 95 s each on 16 vCPUs, summing to 8.5 min.", "HSE06 single point (24 atoms, 8 k-points, spin-polarised): 32 s on 16 vCPUs (AMD EPYC).", "HSE06 DFPT permittivity and Born charges with their ground state (24 atoms, 8 k-points, spin-polarised): 6.2 min on 16 vCPUs (Intel Xeon).", "PBEsol+U single point, 2 runs (24 atoms, spin-polarised): 12 s (24 k-points) and 31 s (128 k-points) on 4 vCPUs (AMD EPYC 9R45).", "PBEsol+U relaxation (24 atoms, 24 k-points, spin-polarised, 6 steps): 34 s on 4 vCPUs (Intel Xeon 6975P-C).", "PBEsol+U single point with band energies (24 atoms, 128 k-points, bands at 42 k-points, spin-polarised): 98 s on 4 vCPUs (Intel Xeon 6975P-C).", "PBEsol+U single point with band energies (24 atoms, 128 k-points, bands at 6 k-points, spin-polarised): 14 s on 16 vCPUs (AMD EPYC).", "PBEsol+U DFPT Γ-point phonons, permittivity and Born charges with their ground state (24 atoms, 24 k-points, 96-point k-mesh for the field's response in a reduced basis, spin-polarised): 9.4 min on 16 vCPUs (AMD EPYC).", "PBEsol+U single point with Berry-phase polarisation, 3 runs (24 atoms, 45 k-points, spin-polarised): 86 s to 2.1 min each on 4 vCPUs (AMD EPYC), summing to 5.6 min.", "PBEsol+U single point with Berry-phase polarisation, 2 runs (24 atoms, 45 k-points, spin-polarised): 67 to 70 s each on 16 vCPUs (AMD EPYC).", "Together these used 16 vCPU-hours."]}}